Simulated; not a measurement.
{"formula": "V15Pt", "space_group": "Pm-3m", "property": "electric field gradients and quadrupole couplings", "method": {"name": "r²SCAN", "program": "dft", "known_error": "In our tests on 74 crystals, none a known magnet or with a U, 83 quadrupole couplings lay typically 10% from the measured ones, but small ones can be far off, and in four salts with nearly degenerate d orbitals Fe's Mössbauer splittings were mostly 1.6 to 3 times too large."}, "notes": ["The gradients are for atoms at rest. Vzz is the tensor's principal value of largest size. A coupling is the size of eQVzz/h, for the isotope's tabulated quadrupole moment Q (Stone, IAEA, INDC(NDS)-0833, 2021). A site's number counts its element's sites in the structure's order.", "Spin–orbit coupling is left out, which can move the gradients at and beside Pt. In our tests it moved some heavy elements' by next to nothing, and Bi's in Bi₂Se₃ by over half."], "caution": "Some of these results are doubtful; see the notes after them.", "structure": {"cell": {"a": 5.979}, "sites": [["V", "1a", 0, 0, 0], ["V", "3c", 0, 0.5, 0.5], ["V", "3d", 0.5, 0, 0], ["V", "8g", 0.2455, 0.2455, 0.2455], ["Pt", "1b", 0.5, 0.5, 0.5]], "relaxed_in": "r²SCAN", "starting_structure": "a guess, made by putting other elements into another crystal's structure, and relaxing or resizing it with learned potentials"}, "values": {"sites": {"V1": {"Vzz_1e21_V_per_m2": -0.46, "asymmetry": 0.0, "Vzz_axis": "along ⟨111⟩ (towards a neighbouring V)", "isotope": "51V", "quadrupole_coupling_size_MHz": 0.577, "highest_NQR_line_MHz": 0.124}, "V2": {"Vzz_1e21_V_per_m2": 4.84, "asymmetry": 0.03, "Vzz_axis": "along ⟨100⟩", "isotope": "51V", "quadrupole_coupling_size_MHz": 6.08, "highest_NQR_line_MHz": 1.3}, "V3": {"Vzz_1e21_V_per_m2": -0.75, "asymmetry": 0.08, "Vzz_axis": "at 58° to its shortest bond (to V)", "isotope": "51V", "quadrupole_coupling_size_MHz": 0.943, "highest_NQR_line_MHz": 0.202}, "V4": {"Vzz_1e21_V_per_m2": -0.46, "asymmetry": 0.0, "Vzz_axis": "along its bonds to Pt and V", "isotope": "51V", "quadrupole_coupling_size_MHz": 0.579, "highest_NQR_line_MHz": 0.124}, "Pt": {"Vzz_1e21_V_per_m2": null}}}, "ground_state": {"method": "r²SCAN", "program": "dft", "energy_above_hull_meV_per_atom": 0, "magnetic_order": "antiferromagnetic", "kind_of_order_is_decided_in_this_method": false}, "notes_on_the_results": {"notes": ["In 10²¹ V/m², Vzz comes out as −0.09 (asymmetry 0.00) at Pt. That isn't given as a value, since this run lacks the harder PAW data that we use for that element.", "At V1, a coarser mesh of k-points changes the gradient by 6%.", "At V3, a coarser mesh of k-points changes the gradient by 11%.", "At V4, a coarser mesh of k-points changes the gradient by 6%.", "By Löwdin's projections, V2's d orbitals hold 4.04 electrons, and dxy + dx²−y² − (dxz + dyz)/2 − dz² is +0.07, with z along the axis of Vzz; V3's d orbitals hold 4.04 electrons, and dxy + dx²−y² − (dxz + dyz)/2 − dz² is +0.01, with z along the axis of Vzz; V4's d orbitals hold 4.02 electrons, and dxy + dx²−y² − (dxz + dyz)/2 − dz² is +0.12, with z along the axis of Vzz. These counts move charge from anions to cations, so they compare only between sites with like neighbours, and to about 0.03 electron. A positive imbalance makes Vzz more positive, but uneven p orbitals, which aren't counted, often outweigh it.", "The structure's symmetry would allow no gradient at V1, but the magnetic order, or a distortion too slight to be shown, breaks that symmetry.", "The gradients are those of the magnetic state, whose order, uneven filling of the orbitals or slight distortion can give a site a gradient or an asymmetry that the structure's symmetry forbids. Where it makes a site's atoms differ, the largest is given. Vzz runs from −0.46 to −0.39 at V4. An NQR line leaves out the hyperfine field of that order, which would split it.", "The remaining notes are on the crystal's structure and ground state.", "The magnetic order is undecided, since the lowest states are too close to rank with confidence. DFT often gives a metal weak moments that the real one lacks, so this one's may not be real.", "In its magnetic order, a distortion strains the crystal by up to 0.9%, which is averaged out in the structure that is given."]}, "run_times": {"this_property": ["r²SCAN single point with electric field gradients, 2 runs (32 atoms, spin-polarised): 67 s (5×5×5 k-mesh) and 1.9 min (6×6×6 k-mesh) on 16 vCPUs (AMD EPYC).", "r²SCAN single point (32 atoms, 8×8×8 k-mesh, spin-polarised): 3.0 min on 16 vCPUs (AMD EPYC).", "Together these used 95 vCPU-minutes."]}}